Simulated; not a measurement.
{"formula": "CePdGa6", "space_group": "P4/mmm", "property": "magnetic ordering temperature, exchange couplings and magnons", "method": {"name": "r²SCAN linear response, with a classical Monte Carlo", "program": "The DFT code and UppASD 6.0.2"}, "notes": ["The spins are turned slightly, with all the electrons free to relax, and the energy is mapped on E = −Σ J e·e over pairs of unit vectors, so a positive J favours parallel spins.", "The response is on a k-mesh of 396 points, with 172 empty bands and a smearing of 0.1 eV.", "The Curie–Weiss temperature is much rougher than an ordering temperature, and can have the wrong sign where couplings compete.", "The remaining notes are on the crystal's structure and ground state.", "r²SCAN leaves the 4f electron of trivalent Ce at the Fermi level, which can make an insulator a metal. A partly filled 4f shell has several states in r²SCAN, and a calculation can end in one that is up to 0.1 eV per atom above the lowest.", "r²SCAN can give a metal moments that are too large, or that the real one lacks, and can choose the wrong order."], "caution": "Some of these results are doubtful; see the notes after them.", "values": {"curie_temperature_K": null}, "structure": {"cell": {"a": 4.363, "c": 7.866}, "sites": [["Ce", "1a", 0, 0, 0], ["Pd", "1b", 0, 0, 0.5], ["Ga", "2h", 0.5, 0.5, 0.1522], ["Ga", "4i", 0, 0.5, 0.3282]], "relaxed_in": "r²SCAN", "starting_structure": "a calculated one from the Materials Project"}, "measured": ["The measured magnetic order is antiferromagnetic, with ferromagnetic layers that are coupled antiferromagnetically, down to 1.8 K, by magnetic susceptibility and specific heat, on a single crystal (Ye et al., arXiv:2301.01444, 2023).", "The measured Néel temperature is 5.2 K, by magnetic susceptibility and specific heat, on a single crystal (Ye et al., arXiv:2301.01444, 2023).", "A real order can be non-collinear, or repeat over a longer distance than any of the few arrangements that are calculated."], "ground_state": {"method": "r²SCAN", "program": "dft", "energy_above_hull_meV_per_atom": 0, "magnetic_order": "ferromagnetic", "kind_of_order_is_decided_in_this_method": false}, "notes_on_the_results": {"notes": ["Because of the f moments of Ce, none of the figures below is given as a value.", "In this calculation it is a metal. Its spins are Ce 1.07 μB, with what they induce around them. Spin–orbit coupling is left out, and the functional describes the f moments of Ce badly, so what follows may be far from the truth.", "The chief couplings in meV, each with the first atom's number of such neighbours: Ce–Ce −0.85 (2 at 4.36 Å), −0.28 (2 at 4.36 Å), +0.78 (4 at 6.17 Å), +0.07 (2 at 7.87 Å), −0.07 (2 at 8.73 Å), −0.01 (2 at 8.73 Å), +0.08 (4 at 8.99 Å), −0.04 (4 at 8.99 Å), +0.10 (8 at 9.76 Å). They are chosen by strength, number and nearness, and the strongest left out is Ce–Ce −0.24 (4 at 11.75 Å), +0.01 (4 at 11.75 Å).", "All of one atom's couplings add up to: Ce +1.17 meV. The model fades them out between 7 and 14 Å, and each sum is of the faded ones, though the chief couplings are given whole. Couplings that aren't listed change these sums markedly. Pairs that the crystal's symmetry relates have different couplings in this order, which no Heisenberg model on a rigid lattice would give. One cause may be that the order strains the cell, so that the pairs' lengths differ from those listed by up to 0.04 Å. The couplings are therefore averaged, and then add up to: Ce +1.17 meV.", "Cooled in UppASD, the model ends in another collinear order, 1.9 meV per spin below this order. That gain is 76.3% of the cooled state's energy. In that state the Ce–Ce pairs at 4.36 Å that are parallel in this order have a mean cosine of −1.00, and the Ce–Ce pairs at 9.76 Å that are parallel in this order have a mean cosine of −1.00. That is for the averaged couplings. With those that were calculated, a small turn lowers this order's energy markedly, so a canted state or another order may lie lower.", "In a classical Monte Carlo (UppASD) the cooled state orders at 13 K, against 19 K in mean field. That state isn't the collinear order that was calculated. Couplings from small turns may not hold so far from the calculated order, so they suggest only that turning some spins would lower it. Moments this small change their size as they turn, which the model leaves out, so the temperatures may be wrong by a factor of two or more. The Curie–Weiss temperature is +4.5 K.", "The remaining notes are on the crystal's structure and ground state.", "The magnetic order is undecided, since the lowest states are too close to rank with confidence.", "A distortion to a lower symmetry strains the crystal by up to 0.5%, which is averaged out in the structure that is given."]}, "run_times": {"this_property": ["r²SCAN single point (16 atoms, 54 k-points, spin-polarised, light settings): 73 s on 4 vCPUs (AMD EPYC).", "r²SCAN single point with exchange couplings (16 atoms, 396 k-points, spin-polarised): 21 min on 32 vCPUs (AMD EPYC).", "UppASD, classical Heisenberg Monte Carlo temperature scan with the model's ground state (2 spins and 78 couplings per cell, supercells of some thousands of spins): 21 s on 16 vCPUs (Intel Xeon).", "Together these used 11 vCPU-hours."]}}